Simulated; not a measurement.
{"formula": "Eu", "space_group": "Im-3m", "property": "sound speeds, the Debye temperature, and rough estimates of the thermal conductivity", "method": {"name": "Christoffel's equation for sound, starting from the crystal as relaxed in rVV10", "program": "VASP 6.6.1", "run_in": "rVV10", "by_quantity": ["Debye temperature, longitudinal speed of sound, transverse speed of sound: rVV10, from the elastic constants"], "in_general": "The elastic constants, from strained cells in the ground state's own method, give the speeds and the Debye temperature. Cahill's model gives the conductivity of a glass, and Slack's formula a rough one for the crystal, with no scattering calculated and the anharmonicity guessed from Poisson's ratio. In our test on 51 measured crystals, with r²SCAN's elastic constants, Slack's was typically off by a factor of 2.6, either way. The ground state's own program gives the stresses. Our own scripts fit the elastic constants to them, and apply the published formulas.", "as_run": ["These figures are from a single magnetic domain's constants, so the speeds along each axis depend on which domain that is."]}, "values": {"longitudinal_sound_speed_of_a_polycrystal_in_km/s": 2.24, "shear_sound_speed_of_a_polycrystal_in_km/s": 1.26, "Debye_mean_of_the_sound_speeds_in_km/s": 1.32, "highest_sound_speed_in_any_direction_in_km/s": 2.71, "lowest_sound_speed_in_any_direction_in_km/s": 0.62, "acoustic_impedance_of_a_polycrystal_in_MRayl": 14.5, "Debye_temperature_from_the_elastic_constants_in_K": 115, "least_lattice_thermal_conductivity_at_300_K_by_Cahill's_model_in_W/(m_K)": 0.23, "lattice_thermal_conductivity_at_300_K_by_Slack's_formula_in_W/(m_K)": null}, "structure": {"cell": {"a": 4.273}, "sites": [["Eu", "2a", 0, 0, 0]], "relaxed_in": "rVV10", "starting_structure": "a measured one from the Crystallography Open Database"}, "notes_on_the_results": {"notes": ["Sound, from the elastic constants by VASP's rVV10: in a polycrystal 2.24 km/s lengthwise and 1.26 in shear, from a bulk modulus of 18.8 GPa, a shear modulus of 10.2 GPa and a density of 6.47 g/cm³. Its acoustic impedance is 14.5 MRayl.", "The three waves' speeds in km/s are 1.96, 1.81 and 1.75 along a; 1.88, 1.81 and 1.78 along b. Over all directions they range from 0.62 to 2.71.", "Debye temperature: 115 K, from a mean speed of 1.32 km/s, which is over the single crystal's directions and weights the slowest waves most.", "Cahill's model gives 0.23 W/(m K) at 300 K for the conductivity that its lattice would have as a glass, which is roughly the least that it could have.", "In rVV10 it is a metal, whose electrons carry and scatter heat, so Slack's estimate is left out.", "Its magnetic order has less symmetry than the crystal. These figures are from a single magnetic domain's constants, so the speeds along each axis depend on which domain that is."]}, "run_times": {"this_calculation": ["The learned potential PET-OMat, finite-difference Hessian to precondition DFT's relaxation, 7 runs (4 atoms): 9 to 10 s each on 4 vCPUs (AMD EPYC), summing to 65 s.", "VASP, rVV10 relaxation in a fixed cell for the elastic constants, 7 runs (4 atoms, 2,400 k-points, spin-polarised): from 29 min (2 steps) to 2.1 h (3 steps) on 16 vCPUs (Intel Xeon), summing to 9.3 h.", "Together these used 148 vCPU-hours."]}}